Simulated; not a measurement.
{"formula": "Ba5Ga4", "space_group": "C2/m", "property": "plasma frequency and Fermi velocity", "method": {"name": "r²SCAN", "program": "The DFT code and BoltzTraP2 26.3.1", "known_error": "In our tests on 28 metals, its plasma frequencies missed the measured ones by 13% in the median and were mostly too high, most of all in the magnets Fe and FeSn, at 1.7 and 2.6 times the measured."}, "notes": ["BoltzTraP2 interpolated the bands from 481 irreducible k-points. The sums over the Fermi surface are at 300 K, without spin–orbit coupling. The plasma frequency is Drude's, unscreened. All electrons are taken to have one mean free path λ, which isn't calculated. Correlations that make electrons heavier are left out.", "These are the figures of the magnetic order that is given, and can change much with that order."], "caution": "The crystal's structure or ground state is in some doubt; see the notes after the results.", "values": {"plasma_frequency_eV": 2.27, "rms_fermi_velocity_1e5_m_per_s": 3.68, "resistivity_times_mean_free_path_1e-16_ohm_m2": 37.2, "lowest_plasma_frequency_eV": 2.05, "highest_plasma_frequency_eV": 2.64, "resistivity_times_mean_free_path_along_best_axis_1e-16_ohm_m2": 28.4, "resistivity_times_mean_free_path_along_worst_axis_1e-16_ohm_m2": 44.7, "spin_polarisation_of_current_percent": -4}, "structure": {"cell": {"a": 10.054, "b": 5.892, "c": 11.202, "beta": 107.37}, "sites": [["Ba", "2a", 0, 0, 0], ["Ba", "4i", 0.1379, 0, 0.3984], ["Ba", "4i", 0.2728, 0, 0.8166], ["Ga", "4i", 0.3805, 0, 0.1512], ["Ga", "4i", 0.4714, 0, 0.3842]], "relaxed_in": "r²SCAN", "starting_structure": "a calculated one from the Alexandria database"}, "ground_state": {"method": "r²SCAN", "program": "dft", "energy_above_hull_meV_per_atom": 26, "magnetic_order": "ferromagnetic", "kind_of_order_is_decided_in_this_method": false}, "notes_on_the_results": {"notes": ["The plasma frequency is 2.64 eV at 5° from the normal to the ab plane, 2.09 along b and 2.05 at 5° from a, with a root mean square of 2.27.", "The resistivity times λ is 28.4 × 10⁻¹⁶ Ω m² at 6° from the normal to the ab plane, 43.4 along b and 44.7 at 6° from a, with a harmonic mean of 37.2.", "The mean plasma frequency is 1.58 eV for the majority spin and 1.64 eV for the minority spin, which add in squares. In these sums the two spins have 0.23 and 0.29 states per eV and atom, with root-mean-square velocities of 3.82 and 3.56 × 10⁵ m/s. With one relaxation time, the current's spin polarisation is 4%, in favour of the minority spin.", "The remaining notes are on the crystal's structure and ground state.", "The magnetic order is undecided, since no order with opposed spins was tried. DFT often gives a metal weak moments that the real one lacks, so this one's may not be real."]}, "run_times": {"this_property": ["r²SCAN single point with band energies, 5 runs (9 atoms, 288 k-points, spin-polarised): from 23 s (bands at 78 k-points) to 63 s (bands at 320 k-points) on 16 vCPUs (AMD EPYC), summing to 4.0 min.", "BoltzTraP2, band interpolation and Boltzmann transport, 3 runs (9 atoms, 12 bands): from 3 s (78 irreducible k-points) to 6 s (199 irreducible k-points) on 4 vCPUs (Intel Xeon), summing to 13 s.", "Together these used 65 vCPU-minutes."]}}